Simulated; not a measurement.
{"formula": "NaLi2VS4", "space_group": "I-42m", "property": "effective masses", "method": {"name": "r²SCAN without spin–orbit coupling or phonons, as the bare bands' conductivity masses, averaged over each edge's carriers at 300 K", "program": "The DFT code and BoltzTraP2 26.3.1", "known_error": "In our tests against HSE06 with spin–orbit coupling, r²SCAN's mean masses were 8% off for the electrons of 12 semiconductors and 13% off for the holes of nine, which were mostly too light."}, "notes": ["A carrier's mass is the harmonic mean over directions.", "The distance to the next band is the least at one k-point, among the states within 0.1 eV of the edge.", "Coordinates of k are in the reciprocal axes of the conventional cell.", "The remaining notes are on the crystal's structure and ground state.", "The gap in r²SCAN is typically 20 to 30% too narrow, by our tests."], "structure": {"cell": {"a": 6.065, "c": 9.504}, "sites": [["Na", "2a", 0, 0, 0], ["Li", "4d", 0, 0.5, 0.25], ["V", "2b", 0, 0, 0.5], ["S", "8i", 0.2055, 0.2055, 0.3703]], "relaxed_in": "r²SCAN", "starting_structure": "a calculated one from the Alexandria database"}, "values": {"electron_mass_mₑ": 2.3, "electron_masses_by_direction_mₑ": {"in the ab plane": 2.4, "along c": 2.1}, "electron_density_of_states_mass_mₑ": 2.8, "effective_density_of_conduction_states_at_300_K_per_cm3": 1.2e+20, "conduction_bottom_at": "zone-boundary point k = (0, 0, 1)", "distance_to_the_next_conduction_band_eV": 0.0, "hole_mass_mₑ": 1.7, "hole_masses_by_direction_mₑ": {"in the ab plane": 1.5, "along c": 2.6}, "hole_density_of_states_mass_mₑ": 2.6, "effective_density_of_valence_states_at_300_K_per_cm3": 1e+20, "valence_top_at": "zone-boundary point k = (0.5, 0.5, 0)", "distance_to_the_next_valence_band_eV": 0.2}, "ground_state": {"method": "r²SCAN", "program": "dft", "energy_above_hull_meV_per_atom": 21, "magnetic_order": "none"}, "run_times": {"this_property": ["r²SCAN single point with band energies, 2 runs (8 atoms, 75 k-points): 10 s (bands at 17 k-points) and 13 s (bands at 40 k-points) on 4 vCPUs (Intel Xeon).", "r²SCAN single point with band energies, 4 runs (8 atoms, 75 k-points): from 7 s (bands at 228 k-points) to 13 s (bands at 320 k-points) on 16 vCPUs, summing to 38 s.", "BoltzTraP2, band interpolation and Boltzmann transport (8 atoms, 5 bands, 467 irreducible k-points): 18 s on 4 vCPUs (AMD EPYC).", "Together these used 13 vCPU-minutes."]}}